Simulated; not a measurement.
{"formula": "Bi3NbO7", "space_group": "C222_1", "property": "band gap under pressure", "method": {"name": "r²SCAN, from cells of slightly less and more volume with the shape and atoms relaxed, at 0 K", "program": "dft", "known_error": "In our tests of r²SCAN on nine mostly stiff crystals without moments, the gap's dE/d ln V was on average 1.0 eV from the measured one and its dE/dP 7 meV per GPa, though a soft crystal's error per GPa can be many times that."}, "notes": ["The slopes leave out spin–orbit coupling, which can change them.", "The remaining notes are on the crystal's structure and ground state.", "With spin–orbit coupling a gap in r²SCAN is usually too narrow, so it needn't be nearer the real one than the gap without."], "caution": "Some of these results are doubtful; see the notes after them.", "structure": {"cell": {"a": 7.881, "b": 10.914, "c": 7.612}, "sites": [["Bi", "4a", 0.049, 0, 0], ["Bi", "8c", 0.2381, 0.2564, 0.7586], ["Nb", "4a", 0.5067, 0, 0], ["O", "4b", 0, 0.1354, 0.25], ["O", "4b", 0, 0.5543, 0.25], ["O", "4b", 0, 0.8622, 0.25], ["O", "8c", 0.1601, 0.3701, 0.0537], ["O", "8c", 0.2039, 0.3849, 0.4616]], "relaxed_in": "r²SCAN", "starting_structure": "a calculated one from the Alexandria database"}, "values": {"gap_slope_with_pressure_meV_per_GPa": -17.6, "gap_slope_with_log_volume_eV": 2.08, "least_direct_gap_slope_with_log_volume_eV": 0.83, "hydrostatic_bulk_modulus_GPa": 118}, "ground_state": {"method": "r²SCAN", "program": "dft", "energy_above_hull_meV_per_atom": 17, "band_gap_eV": 2.34, "band_gap_with_spin_orbit_eV": 2.19, "magnetic_order": "none"}, "notes_on_the_results": {"notes": ["With 2% less and more volume (steps of 0.02 in ln V), and the shape and atoms relaxed, the pressure changes by +2.50 and −2.21 GPa, which is a bulk modulus of 118 GPa. Each 1% of volume changes a by 0.43%, b by 0.36% and c by 0.21%.", "The r²SCAN gap changes by −45 meV when squeezed and by +38 meV when stretched, so dE/d ln V is 2.08 eV and dE/dP is −17.6 meV per GPa.", "The least direct gap changes by −18 meV when squeezed and by +15 meV when stretched, so its dE/d ln V is 0.83 eV and its dE/dP is −7.0 meV per GPa.", "A small strain leads to a lower energy, so the structure may be unstable, and these results are for it with its symmetry kept.", "A slope of under 1 eV in the volume is within the method's error, so even its sign is unsure.", "The remaining notes are on the crystal's structure and ground state.", "The crystal lies 17 meV per atom above another structure of this formula, one built by analogy with a form of Sm₃NbO₇, in space group P-1.", "Without spin–orbit coupling, a wide gap in r²SCAN of an oxide of Bi is typically within about 10% of the measured edge of absorption."]}, "run_times": {"this_property": ["r²SCAN relaxation in a fixed cell, 6 runs (22 atoms, 128 k-points): from 35 s (4 steps) to 58 s (6 steps) on 16 vCPUs (AMD EPYC), summing to 4.5 min.", "r²SCAN single point with band energies, 3 runs (22 atoms): from 12 s (36 k-points, bands at 36 k-points) to 15 s (32 k-points, bands at 37 k-points) on 16 vCPUs (AMD EPYC), summing to 40 s.", "Together these used 82 vCPU-minutes."]}}